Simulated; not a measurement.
{"material": "amorphous Ti₈₄Pb₈W₈ oxide", "nominal_atomic_percent": {"O": 66.67, "Pb": 2.67, "Ti": 28.0, "W": 2.67}, "how_its_cells_were_made": "The learned potential PET-MAD-S 1.6 cooled 6 melts of about 100 atoms (starting temperature 2800 to 3400 K) at 63 to 75 K/ps, with its pressure corrected to DFT's, to 45% of their starting temperature, and then to 300 K in a few ps. VASP, in r²SCAN+rVV10 without spin, then relaxed each glass's atoms and volume at 0 K. Springs kept the hot anions from pairing. So fast a quench leaves more disorder than a real glass has, and the composition may really crystallise or unmix.", "cell": "Number 6 of 6. One cell's values scatter about the glass's.", "atoms_in_the_cell": {"O": 65, "Pb": 3, "Ti": 28, "W": 2}, "structure": {"method": "A learned potential's quench, last relaxed in r²SCAN+rVV10 by our DFT code.", "cubic_cell_side_angstrom": 10.484, "positions_angstrom": {"O": [[10.32, 8.0, 10.2], [4.78, 0.9, 4.06], [5.97, 7.54, 7.0], [3.18, 7.12, 5.44], [8.43, 3.64, 8.74], [1.99, 9.37, 0.06], [6.55, 2.66, 4.93], [5.95, 4.2, 7.47], [8.9, 3.04, 0.63], [1.92, 9.15, 7.14], [7.09, 1.49, 10.3], [2.01, 7.03, 9.05], [1.01, 8.05, 1.91], [9.57, 7.0, 8.12], [3.85, 7.2, 0.47], [0.24, 7.95, 4.29], [6.16, 9.8, 2.56], [0.79, 7.05, 6.51], [0.62, 0.32, 2.36], [5.07, 5.91, 9.0], [9.6, 5.64, 4.61], [8.32, 8.34, 6.09], [9.12, 3.04, 5.98], [3.68, 4.44, 10.45], [4.88, 5.4, 2.51], [5.31, 8.98, 4.98], [2.88, 2.01, 0.71], [1.82, 5.58, 3.53], [9.11, 9.34, 2.56], [6.21, 4.28, 0.18], [0.57, 3.42, 1.9], [2.52, 1.85, 3.96], [4.23, 4.48, 4.74], [3.0, 3.62, 2.46], [1.45, 1.37, 6.28], [3.9, 7.73, 3.06], [5.4, 0.09, 7.09], [7.55, 10.4, 4.89], [9.41, 6.15, 2.06], [1.51, 5.66, 0.9], [8.26, 9.12, 0.34], [10.24, 1.75, 8.16], [7.77, 7.67, 3.6], [8.07, 1.63, 2.59], [10.34, 10.18, 5.24], [7.26, 9.57, 8.4], [7.5, 1.63, 7.82], [1.07, 3.43, 9.79], [1.4, 3.83, 5.44], [10.12, 9.56, 8.29], [4.93, 2.24, 8.91], [2.5, 9.72, 4.39], [3.19, 3.98, 7.76], [0.03, 2.17, 3.86], [6.56, 7.09, 1.25], [4.78, 10.18, 9.81], [7.48, 6.92, 9.25], [5.58, 2.49, 2.37], [0.14, 4.62, 7.53], [3.67, 0.05, 1.92], [2.36, 0.8, 8.82], [8.03, 5.34, 6.9], [9.85, 0.76, 0.34], [7.42, 4.32, 2.58], [6.72, 5.47, 4.69]], "Pb": [[4.07, 8.14, 8.35], [3.89, 1.86, 6.11], [9.5, 5.37, 10.15]], "Ti": [[9.83, 1.85, 2.0], [1.06, 0.54, 4.16], [3.58, 6.03, 3.96], [9.8, 5.86, 6.55], [2.08, 7.48, 0.39], [8.76, 1.96, 9.45], [6.12, 0.54, 8.8], [1.49, 3.46, 3.72], [6.62, 6.13, 7.85], [0.99, 0.38, 7.77], [5.25, 5.96, 0.81], [9.01, 9.03, 4.63], [7.37, 8.61, 1.97], [10.2, 9.46, 1.05], [0.41, 6.67, 2.96], [0.68, 7.95, 8.19], [3.81, 1.82, 2.52], [1.81, 8.27, 5.45], [7.65, 3.3, 7.05], [7.05, 3.01, 1.16], [5.87, 4.16, 3.88], [8.56, 8.46, 9.12], [3.15, 0.28, 10.46], [4.36, 9.4, 3.43], [8.14, 5.84, 3.53], [6.67, 1.15, 3.81], [6.52, 9.26, 6.24], [0.27, 2.98, 6.68]], "W": [[4.55, 4.0, 8.8], [2.01, 3.86, 0.69]]}}, "density": {"method": "The volume that VASP's r²SCAN+rVV10 gave after the learned potential's quench.", "known_error": "It was 4% from the measured density (root mean square) in 45 oxide glasses and dense films.", "g_per_cm3": 4.86}, "thermal_conductivity": {"method": "Calculated by the harmonic theory of Allen and Feldman, in r²SCAN+rVV10 without spin, by our plane-wave PAW DFT code. That relaxed the cell's atoms again at its volume, to 0.003 eV/Å, and found its force constants by perturbation theory, at 500 eV and Γ. They were interpolated to 4×4×4 wavevectors, with the long-ranged forces of the Born charges. A mode's diffusivity sums its couplings to the others by the heat flux, and we gave that sum's delta function a Gaussian's standard deviation of 1.2 meV, which is four spacings of the lower half of the modes. The modes have Bose–Einstein statistics, and the structure is frozen at every temperature. Anharmonicity, the long free paths of sound waves, any electrons' heat and a film's interfaces are left out.", "known_error": "It usually reads low, and it failed its check on films. For about 55 bulk oxide glasses at room temperature, it gave a median 0.8 of the measured value, and 0.65 to 1.1 for eight in ten. About a quarter of those were measured as diffusivities, which we multiplied by our own heat capacities. For 19 oxide and nitride films the median was 0.8 too, but that range was 0.5 to 1.6, and it predicted the changes between one laboratory's films no better than assuming none. In–Zn and In–Ga–Zn oxides read 0.45 to 0.75, and no oxide of Hf or Zr could be checked. Other temperatures are nearly unchecked, and the cold values can be much lower still, as Si₃N₄'s was at 100 K.", "at_300_k_w_per_m_k": 1.01, "along_x_y_and_z_at_300_k_w_per_m_k": [1.04, 1.03, 0.959], "by_temperature_w_per_m_k": {"100 K": 0.457, "150 K": 0.667, "200 K": 0.821, "250 K": 0.93, "300 K": 1.01, "400 K": 1.11, "500 K": 1.16, "600 K": 1.2}}, "dielectric_response": {"method": "Perturbation theory in r²SCAN+rVV10 by our DFT code, on a shifted 2×2×2 mesh, with the ions' part from the harmonic modes at Γ. One soft mode can dominate that part in a cell.", "known_error": "These weren't themselves checked against measurements. In 356 oxide cells both constants were a median 2% above those of a method in VASP, whose static constant erred by about 25% against measured oxides. That one was 1.6 to 1.8 times too high for five of nine films with much La or Zr, and only 0.4 to 0.6 of the four highest measured constants, those of Nb₂O₅, SrTa₂O₆, LaLuO₃ and a bismuth borate.", "electronic_dielectric_constant": 5.54, "static_dielectric_constant": 33.3, "mean_born_charges_e": {"O": -2.63, "Pb": 3.6, "Ti": 5.24, "W": 6.59}}, "run_times": ["r²SCAN+rVV10 relaxation, perturbation theory with a field and Allen–Feldman sums in our DFT code (98 atoms): 455 s on 16 vCPUs (AMD EPYC)."]}